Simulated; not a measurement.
{"material": "amorphous In₅₀Si₃₀Zn₂₀ oxide", "nominal_atomic_percent": {"In": 19.61, "O": 60.78, "Si": 11.76, "Zn": 7.84}, "how_its_cells_were_made": "The learned potential PET-MAD-S 1.6 cooled 6 melts of about 102 atoms (starting temperature 3400 to 3900 K) at 74 to 86 K/ps, with its pressure corrected to DFT's, to 45% of their starting temperature, and then to 300 K in a few ps. VASP, in r²SCAN+rVV10 without spin, then relaxed each glass's atoms and volume at 0 K. Springs kept the hot anions from pairing. So fast a quench leaves more disorder than a real glass has, and the composition may really crystallise or unmix.", "cell": "Number 5 of 6. One cell's values scatter about the glass's.", "atoms_in_the_cell": {"In": 20, "O": 62, "Si": 12, "Zn": 8}, "structure": {"method": "A learned potential's quench, last relaxed in r²SCAN+rVV10 by our DFT code.", "cubic_cell_side_angstrom": 10.983, "positions_angstrom": {"In": [[6.56, 3.74, 10.76], [7.69, 9.19, 7.78], [3.8, 4.99, 9.68], [6.19, 7.2, 10.48], [3.95, 2.94, 1.82], [3.03, 8.02, 10.89], [2.16, 9.23, 4.48], [9.9, 0.89, 10.38], [9.01, 6.69, 5.93], [2.23, 0.02, 1.66], [3.99, 4.84, 5.34], [7.49, 6.53, 2.44], [5.28, 9.11, 2.42], [7.28, 1.57, 2.71], [5.06, 9.98, 9.37], [3.85, 7.68, 7.2], [7.59, 10.12, 0.47], [5.59, 10.61, 5.55], [10.28, 0.92, 2.62], [1.36, 5.73, 1.11]], "O": [[8.52, 4.95, 6.94], [8.63, 0.27, 8.75], [6.09, 8.88, 4.47], [2.2, 6.26, 10.2], [9.94, 9.85, 0.06], [7.27, 8.12, 1.18], [6.69, 1.47, 7.46], [6.4, 0.52, 10.05], [2.93, 1.63, 3.08], [0.31, 8.23, 9.42], [4.08, 4.72, 3.09], [6.38, 10.79, 2.08], [4.73, 3.05, 9.88], [10.92, 2.43, 9.54], [5.78, 4.34, 6.17], [0.65, 10.19, 3.01], [3.69, 2.67, 5.46], [2.29, 8.6, 6.36], [10.66, 10.44, 5.7], [8.66, 0.9, 1.07], [6.96, 7.41, 6.65], [7.05, 8.93, 9.69], [0.28, 7.74, 1.06], [3.55, 0.05, 5.15], [9.43, 8.39, 4.51], [10.62, 4.57, 0.42], [9.16, 2.66, 3.13], [1.27, 1.43, 5.02], [1.7, 9.66, 0.02], [8.07, 10.25, 6.03], [9.87, 1.97, 6.12], [8.87, 10.91, 3.74], [6.51, 1.38, 4.78], [1.05, 7.4, 3.95], [2.99, 6.88, 1.82], [4.94, 5.58, 0.61], [6.03, 2.92, 1.66], [4.36, 7.89, 9.17], [9.33, 7.9, 7.73], [2.43, 2.62, 9.15], [5.43, 6.97, 2.73], [4.7, 6.89, 5.41], [0.88, 0.93, 7.59], [10.95, 5.98, 7.95], [0.86, 3.54, 7.28], [5.53, 9.59, 7.31], [4.81, 8.99, 0.36], [6.08, 5.43, 9.33], [3.49, 5.54, 7.65], [7.81, 5.19, 0.64], [7.88, 2.67, 9.6], [2.54, 3.97, 0.65], [0.91, 4.89, 2.99], [0.55, 1.29, 1.01], [3.45, 1.31, 0.4], [3.85, 0.54, 8.86], [7.34, 6.42, 4.45], [10.39, 5.42, 4.92], [9.4, 6.58, 10.13], [9.51, 6.14, 2.09], [2.01, 5.4, 5.4], [3.3, 9.58, 2.77]], "Si": [[3.68, 1.77, 9.83], [0.24, 8.89, 10.9], [9.27, 9.94, 4.96], [4.31, 5.99, 2.09], [10.27, 7.12, 8.81], [0.91, 5.84, 4.33], [1.04, 2.36, 8.35], [7.34, 1.29, 8.95], [9.39, 5.62, 0.48], [2.89, 1.48, 4.71], [6.22, 7.39, 5.18], [0.17, 0.96, 6.12]], "Zn": [[8.09, 1.34, 5.99], [10.72, 8.33, 2.86], [9.97, 4.34, 3.14], [10.04, 3.94, 6.79], [5.56, 2.51, 6.22], [0.94, 3.01, 0.21], [1.62, 5.4, 7.39], [6.76, 5.18, 7.56]]}}, "density": {"method": "The volume that VASP's r²SCAN+rVV10 gave after the learned potential's quench.", "known_error": "It was 4% from the measured density (root mean square) in 45 oxide glasses and dense films.", "g_per_cm3": 5.2}, "thermal_conductivity": {"method": "Calculated by the harmonic theory of Allen and Feldman, in r²SCAN+rVV10 without spin, by our plane-wave PAW DFT code. That relaxed the cell's atoms again at its volume, to 0.003 eV/Å, and found its force constants by perturbation theory, at 500 eV and Γ. They were interpolated to 4×4×4 wavevectors, with the long-ranged forces of the Born charges. A mode's diffusivity sums its couplings to the others by the heat flux, and we gave that sum's delta function a Gaussian's standard deviation of 1.1 meV, which is four spacings of the lower half of the modes. The modes have Bose–Einstein statistics, and the structure is frozen at every temperature. Anharmonicity, the long free paths of sound waves, any electrons' heat and a film's interfaces are left out.", "known_error": "It usually reads low, and it failed its check on films. For about 55 bulk oxide glasses at room temperature, it gave a median 0.8 of the measured value, and 0.65 to 1.1 for eight in ten. About a quarter of those were measured as diffusivities, which we multiplied by our own heat capacities. For 19 oxide and nitride films the median was 0.8 too, but that range was 0.5 to 1.6, and it predicted the changes between one laboratory's films no better than assuming none. In–Zn and In–Ga–Zn oxides read 0.45 to 0.75, and no oxide of Hf or Zr could be checked. Other temperatures are nearly unchecked, and the cold values can be much lower still, as Si₃N₄'s was at 100 K.", "at_300_k_w_per_m_k": 0.633, "along_x_y_and_z_at_300_k_w_per_m_k": [0.669, 0.587, 0.643], "by_temperature_w_per_m_k": {"100 K": 0.38, "150 K": 0.485, "200 K": 0.553, "250 K": 0.6, "300 K": 0.633, "400 K": 0.675, "500 K": 0.699, "600 K": 0.714}}, "dielectric_response": {"method": "Perturbation theory in r²SCAN+rVV10 by our DFT code, on a shifted 2×2×2 mesh, with the ions' part from the harmonic modes at Γ. One soft mode can dominate that part in a cell.", "known_error": "These weren't themselves checked against measurements. In 356 oxide cells both constants were a median 2% above those of a method in VASP, whose static constant erred by about 25% against measured oxides. That one was 1.6 to 1.8 times too high for five of nine films with much La or Zr, and only 0.4 to 0.6 of the four highest measured constants, those of Nb₂O₅, SrTa₂O₆, LaLuO₃ and a bismuth borate.", "electronic_dielectric_constant": 3.52, "static_dielectric_constant": 12.0, "mean_born_charges_e": {"In": 3.19, "O": -1.93, "Si": 3.25, "Zn": 2.12}}, "run_times": ["r²SCAN+rVV10 relaxation, perturbation theory with a field and Allen–Feldman sums in our DFT code (102 atoms): 432 s on 16 vCPUs (AMD EPYC)."]}